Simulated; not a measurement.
{"formula": "Ca3Pt2", "space_group": "P-3m1", "property": "relaxed structure and formation energy", "method": {"name": "r²SCAN", "program": "our DFT code", "known_error": "On alloys and other crystals with few anions or none in our tests, it missed measured formation enthalpies by 0.05 eV per atom and volumes by 1.5% on average. Its competing phases and elements may have used any of our builds. Put on one zero, their energies agreed within 0.13 meV per atom in nine of ten, but about one magnetic run in fifty ended in another state."}, "notes": ["A learned potential took the relaxation's first steps, and DFT finished it. No distortion of lower symmetry was looked for, except any that an order of spins or orbitals brings, so the crystal may be unstable against one.", "The values with spin–orbit coupling rest on a further run, with no atom moved. All the others leave it out. In our tests on six compounds, our DFT code and VASP differed by 0.01 eV per atom on average in the coupling's effect on the formation energy.", "The hull is built from a list of measured and predicted phases of these elements, in the same method. Most of those were relaxed by a learned potential and then loosely by DFT, which in a few left the potential's cell as it was.", "In our tests the cohesive energies of 22 transition metals missed by 0.4 eV per atom on average, and a compound carries its elements' errors in proportion.", "The states at the Fermi level are averaged over about 0.1 eV.", "A label such as Ca1 counts that element's sites, in the structure's order.", "The formation energy is relative to fcc Ca and fcc Pt."], "values": {"formation_energy_eV_per_atom": -0.87, "energy_above_hull_meV_per_atom": 41, "cohesive_energy_eV_per_atom": 4.39, "band_gap_eV": 0.0, "states_at_fermi_level_per_eV_per_atom": 0.36, "unenhanced_sommerfeld_coefficient_mJ_per_K2_per_mol_of_atoms": 0.86, "density_g_per_cm3": 6.78, "volume_Å3_per_atom": 24.99, "magnetic_order": "none", "formation_energy_with_spin_orbit_eV_per_atom": -0.823, "band_gap_with_spin_orbit_eV": 0.0, "states_at_fermi_level_with_spin_orbit_per_eV_per_atom": 0.38, "dimensions_of_bonding": 3, "is_polar": false, "nearest_neighbours_Å": {"Ca–Pt": 3.0}, "neighbours": {"Ca1": "6 Pt at 3.00 Å and 6 Ca at 3.47 Å", "Ca2": "5 Pt (1 at 3.00, 3 at 3.01 and 1 at 3.02 Å) and 6 Ca (3 at 3.46 and 3 at 3.47 Å)", "Pt": "8 Ca (4 at 3.00, 3 at 3.01 and 1 at 3.02 Å) and 3 Pt at 3.45 Å"}, "lowest_mixture_of_other_formulas": [{"formula": "Ca5Pt3", "space_group": "I4/mcm", "share_of_atoms": 0.64, "formation_energy_eV_per_atom": -0.869, "structure_is_by_analogy": true}, {"formula": "Ca5Pt4", "space_group": "Pnma", "share_of_atoms": 0.36, "formation_energy_eV_per_atom": -0.939, "structure_is_by_analogy": true}], "energy_above_that_mixture_meV_per_atom": 24}, "structure": {"cell": {"a": 4.898, "c": 6.015}, "sites": [["Ca", "1a", 0, 0, 0], ["Ca", "2d", "1/3", "2/3", 0.3337], ["Pt", "2d", "1/3", "2/3", 0.8356]], "relaxed_in": "r²SCAN", "before_relaxation": {"source": "a calculated one from the Alexandria database", "space_group": "P-3m1", "cell": {"a": 4.931, "c": 6.054}, "sites": [["Ca", "1a", 0, 0, 0], ["Ca", "2d", "1/3", "2/3", 0.3334], ["Pt", "2d", "1/3", "2/3", 0.8348]]}}, "notes_on_the_results": {"notes": ["The crystal lies 41 meV per atom above another structure of this formula, one from the Materials Project in space group R-3. That structure has a formation energy of −0.911 eV per atom and 25.1 Å³ per atom, and is listed with 15 atoms in its primitive cell. On its own mesh of k-points, that structure's gap is zero in r²SCAN.", "No lower state came from starting with parallel spins."]}, "run_times": {"relaxation_and_ground_state": ["The learned potential PET-MAD, first guess at the structure, which DFT may not use (5 atoms): 10 s on 4 vCPUs (Intel Xeon).", "Our DFT code, r²SCAN single point, 5 runs (5 atoms): from 7 s (288 k-points, spin-polarised, light settings) to 18 s (800 k-points) on 4 vCPUs, summing to 58 s.", "Our DFT code, r²SCAN relaxation (5 atoms, 384 k-points, 5 steps): 15 s on 4 vCPUs (Intel Xeon).", "Our DFT code, r²SCAN single point with band energies (5 atoms, 448 k-points, bands at 195 k-points): 14 s on 4 vCPUs (Intel Xeon).", "Our DFT code, r²SCAN single point with density of states (5 atoms, 144 k-points, 1,152-point k-mesh for the density of states): 6 s on 4 vCPUs (AMD EPYC).", "Our DFT code, r²SCAN+SOC single point with density of states (5 atoms, 144 k-points, 1,152-point k-mesh for the density of states): 11 s on 16 vCPUs (AMD EPYC).", "Together these used 9.8 vCPU-minutes."]}}